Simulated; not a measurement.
{"formula": "V2Pd6Au", "space_group": "C2/m", "property": "Bader charges", "method": {"name": "r²SCAN, with Bader's analysis of the density", "program": "our DFT code", "known_error": "In our tests on over 100 crystals, our DFT code's and VASP's mean charges of an element differed by 0.01 e in the median, and by about 0.3 e at most, in perchlorates, where our DFT code's match a calculation with all the electrons."}, "notes": ["A Bader charge is not an oxidation state: in a salt it's usually smaller, and in an alloy it also counts how the atoms share the space.", "Our own script averages the atoms' charges, and gives any maximum of the density on a bond between two like atoms of a non-metal or metalloid to those atoms.", "Electrons between the atoms, as in an electride, count as an atom's unless the density has a maximum there.", "The values leave out spin–orbit coupling.", "The remaining notes are on the crystal's structure and ground state.", "r²SCAN can give a metal moments that are too large, or that the real one lacks, and can choose the wrong order."], "values": {"mean_charges_e": {"V": 1.28, "Pd": -0.34, "Au": -0.53}, "mean_basin_volumes_Å3": {"V": 10.2, "Pd": 15.9, "Au": 18.3}}, "structure": {"cell": {"a": 8.778, "b": 3.893, "c": 8.287, "beta": 108.51}, "sites": [["V", "4i", 0.3254, 0, 0.7658], ["Pd", "4i", 0.0015, 0, 0.3316], ["Pd", "4i", 0.3312, 0, 0.4431], ["Pd", "4i", 0.3328, 0, 0.1114], ["Au", "2a", 0, 0, 0]], "relaxed_in": "r²SCAN", "starting_structure": "a calculated one from the Alexandria database"}, "ground_state": {"method": "r²SCAN", "program": "our DFT code", "energy_above_hull_meV_per_atom": 10, "magnetic_order": "antiferromagnetic"}, "run_times": {"this_property": ["Our DFT code, r²SCAN single point with Bader charges (18 atoms, 360 k-points, spin-polarised): 2.9 min on 16 vCPUs (AMD EPYC)."]}}